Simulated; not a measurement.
{"formula": "Ba3Ag3Al", "space_group": "C2/m", "property": "relaxed structure and formation energy", "method": {"name": "r²SCAN", "program": "dft", "known_error": "On alloys and other crystals with few anions or none in our tests, it missed measured formation enthalpies by 0.05 eV per atom and volumes by 1.5% on average. Its competing phases and elements may have used any of our builds. Put on one zero, their energies agreed within 0.13 meV per atom in nine of ten, but about one magnetic run in fifty ended in another state."}, "notes": ["A learned potential took the relaxation's first steps, and DFT finished it. No distortion of lower symmetry was looked for, except any that an order of spins or orbitals brings, so the crystal may be unstable against one.", "The hull is built from a list of measured and predicted phases of these elements, in the same method. Most of those were relaxed by a learned potential and then loosely by DFT, which in a few left the potential's cell as it was.", "In our tests the cohesive energies of 22 transition metals missed by 0.4 eV per atom on average, and a compound carries its elements' errors in proportion.", "The states at the Fermi level are averaged over about 0.1 eV.", "A label such as Ba1 counts that element's sites, in the structure's order.", "The formation energy is relative to bcc Ba, fcc Ag and fcc Al.", "Our list of phases has no other structure of this formula, so none was compared."], "structure": {"cell": {"a": 12.622, "b": 4.76, "c": 16.582, "beta": 110.35}, "sites": [["Ba", "4i", 0.0254, 0, 0.3907], ["Ba", "4i", 0.1007, 0, 0.9208], ["Ba", "4i", 0.2462, 0, 0.2361], ["Ag", "4i", 0.3267, 0, 0.4582], ["Ag", "4i", 0.3997, 0, 0.92], ["Ag", "4i", 0.4427, 0, 0.7551], ["Al", "4i", 0.2558, 0, 0.5953]], "relaxed_in": "r²SCAN", "before_relaxation": {"source": "a calculated one from the Alexandria database", "space_group": "C2/m", "cell": {"a": 12.643, "b": 4.808, "c": 16.631, "beta": 110.36}, "sites": [["Ba", "4i", 0.0256, 0, 0.3898], ["Ba", "4i", 0.1017, 0, 0.9207], ["Ba", "4i", 0.2475, 0, 0.2367], ["Ag", "4i", 0.3328, 0, 0.4583], ["Ag", "4i", 0.3974, 0, 0.9205], ["Ag", "4i", 0.4438, 0, 0.7548], ["Al", "4i", 0.2562, 0, 0.5943]]}}, "values": {"formation_energy_eV_per_atom": -0.243, "energy_above_hull_meV_per_atom": 39, "cohesive_energy_eV_per_atom": 2.86, "band_gap_eV": 0.0, "states_at_fermi_level_per_eV_per_atom": 0.66, "unenhanced_sommerfeld_coefficient_mJ_per_K2_per_mol_of_atoms": 1.55, "density_g_per_cm3": 5.42, "volume_Å3_per_atom": 33.36, "magnetic_order": "none", "dimensions_of_bonding": 3, "is_polar": false, "nearest_neighbours_Å": {"Ag–Al": 2.63, "Ag–Ag": 2.96, "Ba–Ag": 3.41}, "neighbours": {"Ba1": "7 Ag at 3.49 to 3.89 Å, 4 Al (2 at 3.59, 1 at 3.62 and 1 at 3.64 Å) and 4 Ba (1 at 3.89, 2 at 4.29 and 1 at 4.39 Å)", "Ba2": "7 Ag at 3.48 to 3.78 Å and 6 Ba (2 at 4.24, 2 at 4.43 and 2 at 4.46 Å)", "Ba3": "6 Ag at 3.41 to 3.88 Å, 2 Al at 3.68 Å and 6 Ba at 4.24 to 4.43 Å", "Ag1": "3 Al (2 at 2.63 and 1 at 2.72 Å), 6 Ba at 3.46 to 3.89 Å and 2 Ag at 3.63 Å", "Ag2": "2 Ag at 2.96 and 2.97 Å (117° apart) and 7 Ba at 3.48 to 3.78 Å", "Ag3": "1 Al at 2.87 Å, 1 Ag at 2.97 Å (Al–Ag–Ag 120°) and 7 Ba at 3.41 to 3.88 Å", "Al": "4 Ag (2 at 2.63, 1 at 2.72 and 1 at 2.87 Å) and 6 Ba at 3.59 to 3.68 Å"}, "shortest_distances_of_other_pairs_Å": {"Al–Al": 3.92}, "lowest_mixture_of_other_formulas": [{"formula": "BaAg", "space_group": "Pnma", "share_of_atoms": 0.457, "formation_energy_eV_per_atom": -0.267, "structure_is_from": "the Materials Project"}, {"formula": "BaAg2", "space_group": "P6/mmm", "share_of_atoms": 0.3, "formation_energy_eV_per_atom": -0.291, "structure_is_from": "the Materials Project"}, {"formula": "Ba7Al10", "space_group": "R-3m", "share_of_atoms": 0.243, "formation_energy_eV_per_atom": -0.299, "structure_is_from": "the Materials Project"}], "energy_above_that_mixture_meV_per_atom": 39}, "notes_on_the_results": {"notes": ["The BaAg₂ in the mixture lies 7 meV per atom below a measured form, which is in space group Imma (COD 2009180).", "No lower state came from starting with parallel or opposed spins."]}, "run_times": {"relaxation_and_ground_state": ["The learned potential PET-MAD, first guess at the structure, which DFT may not use (14 atoms): 11 s on 4 vCPUs (AMD EPYC).", "r²SCAN single point (14 atoms, 25 k-points, spin-polarised): 42 s on 4 vCPUs (AMD EPYC).", "r²SCAN single point, 11 runs (14 atoms): from 10 s (108 k-points, light settings) to 45 s (108 k-points, spin-polarised, light settings) on 16 vCPUs (AMD EPYC), summing to 4.3 min.", "r²SCAN relaxation (14 atoms, 108 k-points, 6 steps): 23 s on 16 vCPUs (AMD EPYC).", "r²SCAN single point with band energies (14 atoms, 120 k-points, bands at 168 k-points): 33 s on 16 vCPUs (AMD EPYC).", "Together these used 88 vCPU-minutes."]}}